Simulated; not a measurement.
{"formula": "CuIn2PSe2", "space_group": "I-4m2", "property": "pair of antisites", "of": {"defect": "Cu and In on each other's sites", "charge": 0}, "method": {"name": "r²SCAN+rVV10 supercell, relaxed in a fixed cell", "program": "dft", "known_error": "It wasn't checked against measurement; in our tests larger cells changed it by up to 0.52 eV, and may change it by more where the two atoms aren't neighbours or leave their sites."}, "notes": ["Two nearby atoms of unlike elements, from among Cu and In, were exchanged in a supercell of 60 atoms that repeats every 10.9 Å, and all atoms were relaxed in the fixed cell.", "Only the neutral defect was calculated, though in a crystal with a gap a charged one may cost less.", "The remaining notes are on the crystal's structure and ground state.", "r²SCAN+rVV10 puts Cu's and Ag's filled d levels too high, so such a compound's gap is typically 0.6 to 1.1 eV too narrow, and can close."], "structure": {"cell": {"a": 4.131, "c": 17.335}, "sites": [["Cu", "2a", 0, 0, 0], ["In", "4e", 0, 0, 0.3352], ["P", "2c", 0, 0.5, 0.25], ["Se", "4f", 0, 0.5, 0.5722]], "relaxed_in": "r²SCAN+rVV10", "starting_structure": "a calculated one, made by putting other elements into a structure from the Materials Project or the Crystallography Open Database and relaxing it with the learned potential PET-OMat"}, "values": {"energy_to_exchange_two_nearby_atoms_eV": 0.37}, "ground_state": {"method": "r²SCAN+rVV10", "program": "dft", "energy_above_hull_meV_per_atom": 12, "magnetic_order": "none"}, "notes_on_the_results": {"notes": ["The pair is Cu–In (4.09 Å), whose exchange takes 0.37 eV.", "The mean distance to the atoms that were nearest to each site goes from 2.42 to 2.62 Å with In on Cu's site (4 Se) and from 2.58 to 2.36 Å with Cu on In's site (2 P and 2 Se, which end at 2.24 to 2.51 Å).", "The crystal's gap in r²SCAN+rVV10 is 0.12 eV, and the swap leaves no level deep in it, and no free electrons or holes.", "A learned potential (PET-OMat) gave DFT its first guess, and found no other low minimum by pushing the atoms around this pair, leaving aside any in which it goes back."]}, "run_times": {"this_property": ["The learned potential PET-OMat, relaxations of a supercell with an antisite pair (60 atoms, 1 defect position): 24 s on 16 vCPUs (Intel Xeon).", "r²SCAN+rVV10 relaxation in a fixed cell, 2 runs (60 atoms, 8 k-points, 5 steps): 84 s to 2.0 min each on 16 vCPUs (Intel Xeon).", "r²SCAN+rVV10 single point, 3 runs (60 atoms): from 99 s (8 k-points, spin-polarised) to 3.2 min (30 k-points) on 16 vCPUs (Intel Xeon), summing to 6.8 min.", "r²SCAN+rVV10 single point, 2 runs (6 atoms): 10 s (80 k-points) and 40 s (300 k-points) on 4 vCPUs (Intel Xeon).", "Together these used 2.9 vCPU-hours.", "Its runs, timed or not, include those on the perfect crystal."]}}